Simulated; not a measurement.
{"formula": "Zn8Se7S", "space_group": "F-43m", "property": "surface energy and band edges", "of": {"face": "(3 3 1)", "terminations": ["4 Zn, with Se3S at 0.34 Å beneath it as cut", "4 Se, with 4 Zn at 0.31 Å beneath it as cut"]}, "method": {"name": "r²SCAN on a slab", "program": "dft"}, "notes": ["The cut breaks 7.2 Zn–Se (2.44 to 2.46 Å) and 1.4 Zn–S (2.37 Å) bonds per nm², for the two new faces together.", "The slab's two sides differ, so its energy and stress are their means, and any pair of numbers is in the order of the terminations.", "The slab is bare and stoichiometric. A learned potential (PET-OMat) chose its cut.", "The remaining notes are on the crystal's structure and ground state.", "The gap in r²SCAN is typically 20 to 30% too narrow, by our tests."], "caution": "Some of these results are doubtful; see the notes after them.", "structure": {"cell": {"a": 11.264}, "sites": [["Zn", "16e", 0.1252, 0.1252, 0.1252], ["Zn", "16e", 0.6216, 0.6216, 0.6216], ["Se", "4a", 0, 0, 0], ["Se", "24g", 0.5006, 0.25, 0.25], ["S", "4b", 0.5, 0.5, 0.5]], "relaxed_in": "r²SCAN", "starting_structure": "an ordered model of a disordered alloy, made by putting other elements into a structure from the Materials Project or the Crystallography Open Database and relaxing it with the learned potential PET-OMat", "slab": {"atoms": 96, "thickness_A": 15.5, "surface_cell": {"a": 7.96, "b": 17.81, "gamma": 77.1}}}, "values": {"mean_surface_energy_J_per_m2": null, "ionisation_energy_eV": null, "electron_affinity_eV": null}, "ground_state": {"method": "r²SCAN", "program": "dft", "energy_above_hull_meV_per_atom": 5, "magnetic_order": "none"}, "notes_on_the_results": {"notes": ["As cut, the slab seems to have an electric field inside, from a polar cut or from charge that passes between its sides, and it wasn't relaxed. Another termination of this face needn't have one. Such a field tilts a slab's levels, and makes its energy depend on its thickness. So its figures are unreliable, and none is given as a value."], "on_the_method": {"known_error": "None applies, since it gives no value."}}, "run_times": {"this_property": ["The learned potential PET-OMat, first guess at the structure, which DFT may not use (16 atoms): 8 s on 4 vCPUs (AMD EPYC).", "The learned potential PET-OMat, screening and relaxations of candidate slabs, 3 runs (at most 128 atoms): from 64 s (1 face) to 1.8 min (7 faces) on 16 vCPUs, summing to 4.0 min.", "r²SCAN single point, 12 runs: from 17 s (32 atoms, 9 k-points, cell with vacuum) to 8.1 min (96 atoms, 28 k-points, cell with vacuum) on 16 vCPUs (AMD EPYC), summing to 25 min.", "r²SCAN single point, 4 runs: from 25 s (16 atoms, 45 k-points) to 52 s (16 atoms, 90 k-points) on 4 vCPUs (AMD EPYC), summing to 2.4 min.", "r²SCAN relaxation in a fixed cell, 4 runs (cell with vacuum, 4 steps): from 21 s (32 atoms, 9 k-points) to 91 s (80 atoms, 6 k-points) on 16 vCPUs (AMD EPYC), summing to 3.3 min.", "r²SCAN single point with band energies, 2 runs (cell with vacuum): 68 s (48 atoms, 9 k-points, bands at 16 k-points) and 2.9 min (80 atoms, 6 k-points, bands at 14 k-points) on 16 vCPUs (AMD EPYC).", "r²SCAN single point with band energies (16 atoms, 3×3×3 k-mesh, bands at 1 k-point): 10 s on 4 vCPUs (AMD EPYC).", "HSE06 single point (16 atoms, 3×3×3 k-mesh): 21 s on 16 vCPUs (AMD EPYC).", "HSE06 single point, 2 runs (4 k-points, cell with vacuum): 13 min (32 atoms) and 38 min (48 atoms) on 16 vCPUs (AMD EPYC).", "Together these used 24 vCPU-hours.", "These runs were for 4 cuts of its faces together."]}}